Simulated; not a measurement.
{"material": "Pmmn Cu₃Sn(001) on Pm-3m ScAl₃(100)", "family": "joints between two conductors", "design": {"substrate": "ScAl3", "film": "Cu3Sn", "fit": 1}, "method": "One abrupt interface between two stoichiometric slabs in vacuum, at 0 K, with the film strained to the substrate. Indices are on the axes of each space group's standard setting. Each crystal was relaxed beforehand in r²SCAN+rVV10 in VASP. The learned potential PET-MAD ranked its faces and endings, and with D3 chose the arrangement, and but for magnetic metals and some other magnets set the film's thinning and inner displacements and each slab's far face, which DFT holds as they are. r²SCAN+rVV10 in our DFT code (PAW, 480 eV, dipole correction) relaxed up to 6 Å on each side of the interface, and the same atoms of each slab alone, for up to three pairs of endings. The values are those of the pair with the highest work of separation less the cost of its two cuts, which is the potential's less what the bare slabs gain in DFT.", "check_against_measurements": {"summary": "The works were compared with published values for 30 pairs. The 6 pairs of solid elements, whose values rest on estimated surface energies, were 0.27 J/m² off (root mean square), but the 24 of a metal on a carbide, nitride or boride, mostly measured as liquid drops and then raised by 28% (the median by which the solid metals' calculated surface energies exceed their liquids' measured surface tensions), were 1.3 J/m² too high on average, and their differences hardly beat predicting none (1.15 against 1.26 J/m²). The work functions of 41 faces, nearly all of elements, were 0.31 eV off, and 0.11 eV too low on average. Works between other compounds, and the distance, are unchecked. About a fifth of the library was added after this comparison: most of its magnets, ordered alloys and semimetals, every crystal of over 24 atoms, and those with Pr, Nd or a noble gas.", "properties": {"work of separation": {"bar": "missed, with an error in a change of 1.18 J/m², against a bar of 0.45 and 1.44 for predicting no change", "least_change_taken_as_resolved": "1.45 J/m²"}, "contact potential": {"bar": "missed, with an error in a change of 0.41 eV, against a bar of 0.30 and 0.82 for predicting no change", "least_change_taken_as_resolved": "0.45 eV"}}}, "warnings": ["Nothing tests how far the two crystals would react in time, or whether this interface could be grown. Other faces, endings or oxygen contents can give very different values."], "substrate": {"formula": "ScAl3", "space_group": "Pm-3m", "lattice_lengths_A": [4.079, 4.079, 4.079], "face": "(100)", "cells_in_the_ending": 1, "outer_planes_before_relaxing": "ScAl, Al₂ at 2.0 Å", "on_the_relaxed_bare_face": "each element's outermost atom lies at a depth of 0.0 Å for Sc and 0.1 Å for Al", "bare_work_function_eV": 3.69}, "film": {"formula": "Cu3Sn", "space_group": "Pmmn", "lattice_lengths_A": [4.282, 5.459, 4.757], "face": "(001)", "cells_in_the_ending": 1, "outer_planes_before_relaxing": "CuSn, Cu₂ at 0.9 Å, Cu₂ at 2.4 Å", "on_the_relaxed_bare_face": "each element's outermost atom lies at a depth of 0.0 Å for Sn and 0.5 Å for Cu", "note": "The lattice lengths are the unstrained crystal's, and the bare levels the strained film's.", "bare_work_function_eV": 4.66}, "fit": "3 cells of Cu₃Sn(001) on 4 of ScAl₃(100), with [100] along [010], in 66.6 Å² and 120 atoms; the film is strained by −0.4% and −4.7% in the plane and +3.4% along its normal", "values": {"work_of_separation_J_per_m2": 2.23, "shortest_distance_across_A": 2.4, "contact_potential_eV": 0.97}, "standard_errors": {}, "definitions": {"work_of_separation_J_per_m2": "The energy to part the interface into two relaxed slabs, with the film still strained.", "shortest_distance_across_A": "The shortest distance between an atom of the substrate and one of the film.", "contact_potential_eV": "The film's work function less the substrate's, on the bare faces that join."}, "search": ["the learned potential PET-MAD, with D3's dispersion, relaxed 32 placings of 2 pairs of endings, and has a work of separation of 2.43 J/m² for this one", "ScAl₃ ends, before relaxing and in one cell of its face, in ScAl, Al₂ at 2.0 Å", "Cu₃Sn ends, before relaxing and in one cell of its face, in CuSn, Cu₂ at 0.9 Å, Cu₂ at 2.4 Å"], "other_endings": ["in the same DFT with ScAl₃ ending in Al₂, ScAl at 2.0 Å, which ranks 0.32 J/m² behind: contact potential +0.26 eV and work of separation 1.92 J/m², with a bare work function of 4.40 eV for ScAl₃ and Cu–Al nearest across (its joined cell's furthest atom, of Al, moved 0.48 Å)"], "bonding": "shortest distance across 2.40 Å (Cu–Al, the film's atom first); contacts within 1.17 times their covalent radii and 0.7 Å of both atoms' shortest: Cu–Al 4.5 per nm² at 2.40–2.57 Å, Sn–Al 4.5 per nm² at 2.60–2.74 Å, Cu–Sc 18.0 per nm² at 2.89–3.50 Å, Sn–Sc 6.0 per nm² at 3.01 Å", "structure": {"cell_A": [[4.079, 0.0, 0.0], [0.0, 16.318, 0.0], [0.0, 0.0, 40.32]], "symbols": "Al Al Sc Al Al Al Sc Al Al Al Sc Al Al Al Sc Al Al Al Sc Al Al Al Sc Al Al Al Sc Al Al Al Sc Al Al Al Sc Al Al Al Sc Al Al Al Sc Al Al Al Sc Al Sn Cu Cu Cu Cu Cu Cu Sn Sn Cu Cu Cu Cu Cu Cu Sn Sn Cu Cu Cu Cu Cu Cu Sn Sn Cu Cu Cu Cu Cu Cu Sn Sn Cu Cu Cu Cu Cu Cu Sn Sn Cu Cu Cu Cu Cu Cu Sn Sn Cu Cu Cu Cu Cu Cu Sn Sn Cu Cu Cu Cu Cu Cu Sn Sn Cu Cu Cu Cu Cu Cu Sn", "substrate_atoms": 48, "positions_from_the_learned_potential_A": [[0.0, 2.04, 7.42], [2.04, 0.0, 7.42], [4.08, 16.32, 9.52], [2.04, 2.04, 9.46], [4.08, 2.04, 11.55], [2.04, 0.0, 11.55], [0.0, 0.03, 13.56], [2.04, 2.05, 13.6], [4.08, 2.02, 15.74], [2.04, 0.05, 15.61], [0.0, 16.2, 17.85], [2.04, 1.94, 17.6], [0.0, 6.12, 7.42], [2.04, 4.08, 7.42], [4.08, 4.08, 9.52], [2.04, 6.12, 9.46], [4.08, 6.12, 11.55], [2.04, 4.08, 11.55], [0.0, 4.06, 13.6], [2.04, 6.12, 13.6], [4.08, 6.12, 15.61], [2.04, 4.04, 15.66], [0.0, 4.16, 17.79], [2.04, 6.12, 17.38], [0.0, 10.2, 7.42], [2.04, 8.16, 7.42], [4.08, 8.16, 9.52], [2.04, 10.2, 9.46], [4.08, 10.2, 11.55], [2.04, 8.16, 11.55], [4.08, 8.18, 13.59], [2.04, 10.19, 13.6], [4.08, 10.21, 15.74], [2.04, 8.2, 15.67], [0.0, 8.08, 17.8], [2.04, 10.3, 17.6], [0.0, 14.28, 7.42], [2.04, 12.24, 7.42], [4.08, 12.24, 9.52], [2.04, 14.28, 9.46], [4.08, 14.28, 11.55], [2.04, 12.24, 11.55], [4.08, 12.21, 13.56], [2.04, 14.28, 13.58], [4.08, 14.28, 15.54], [2.04, 12.19, 15.61], [0.0, 12.36, 17.85], [2.04, 14.28, 17.15], [4.08, 0.7, 32.9], [0.0, 14.3, 32.48], [2.04, 12.98, 31.9], [2.04, 15.62, 31.89], [0.0, 12.89, 30.39], [0.0, 15.7, 30.39], [2.04, 0.7, 29.75], [2.04, 14.3, 29.43], [0.0, 0.7, 27.96], [0.0, 14.3, 27.7], [2.04, 12.97, 27.01], [2.04, 15.63, 27.0], [0.0, 12.91, 25.51], [0.0, 15.69, 25.51], [2.04, 0.7, 24.84], [2.04, 14.3, 24.59], [0.0, 0.7, 23.07], [4.08, 14.29, 22.86], [2.04, 12.96, 22.16], [2.04, 15.62, 22.15], [0.0, 12.88, 20.69], [4.08, 15.68, 20.69], [2.04, 0.63, 19.79], [2.04, 14.28, 19.75], [4.08, 11.58, 32.9], [0.0, 8.86, 32.48], [2.04, 7.54, 31.9], [2.04, 10.18, 31.89], [0.0, 7.45, 30.39], [0.0, 10.26, 30.39], [2.04, 11.58, 29.75], [2.04, 8.86, 29.43], [0.0, 11.58, 27.96], [0.0, 8.86, 27.7], [2.04, 7.53, 27.01], [2.04, 10.19, 27.0], [0.0, 7.47, 25.51], [0.0, 10.25, 25.51], [2.04, 11.58, 24.85], [2.04, 8.87, 24.54], [0.0, 11.57, 23.08], [0.0, 8.9, 22.7], [2.04, 7.47, 22.19], [2.04, 10.26, 22.06], [0.0, 7.36, 20.67], [0.0, 10.36, 20.41], [2.04, 11.62, 19.79], [2.04, 8.78, 19.9], [4.08, 6.14, 32.9], [0.0, 3.42, 32.48], [2.04, 2.1, 31.9], [2.04, 4.74, 31.89], [0.0, 2.01, 30.39], [0.0, 4.82, 30.39], [2.04, 6.14, 29.75], [2.04, 3.42, 29.43], [0.0, 6.14, 27.96], [0.0, 3.42, 27.7], [2.04, 2.09, 27.01], [2.04, 4.75, 27.0], [0.0, 2.03, 25.51], [0.0, 4.81, 25.51], [2.04, 6.14, 24.84], [2.04, 3.41, 24.54], [0.0, 6.13, 23.12], [0.0, 3.37, 22.71], [2.04, 2.02, 22.06], [2.04, 4.8, 22.17], [0.0, 1.89, 20.41], [0.0, 4.89, 20.66], [2.04, 6.13, 19.77], [2.04, 3.47, 19.89]], "relaxed_positions_A": [[0.0, 2.04, 7.42], [2.04, 0.0, 7.42], [4.08, 16.32, 9.52], [2.04, 2.04, 9.46], [4.08, 2.04, 11.55], [2.04, 0.0, 11.55], [-0.0, 0.03, 13.58], [2.04, 2.05, 13.59], [4.08, 2.04, 15.74], [2.04, 0.05, 15.63], [-0.0, 16.21, 17.9], [2.04, 1.95, 17.64], [0.0, 6.12, 7.42], [2.04, 4.08, 7.42], [4.08, 4.08, 9.52], [2.04, 6.12, 9.46], [4.08, 6.12, 11.55], [2.04, 4.08, 11.55], [-0.0, 4.06, 13.6], [2.04, 6.12, 13.62], [4.08, 6.12, 15.62], [2.04, 4.05, 15.68], [-0.0, 4.16, 17.84], [2.04, 6.12, 17.41], [0.0, 10.2, 7.42], [2.04, 8.16, 7.42], [4.08, 8.16, 9.52], [2.04, 10.2, 9.46], [4.08, 10.2, 11.55], [2.04, 8.16, 11.55], [4.08, 8.18, 13.6], [2.04, 10.19, 13.59], [4.08, 10.2, 15.75], [2.04, 8.19, 15.68], [-0.0, 8.08, 17.85], [2.04, 10.29, 17.64], [0.0, 14.28, 7.42], [2.04, 12.24, 7.42], [4.08, 12.24, 9.52], [2.04, 14.28, 9.46], [4.08, 14.28, 11.55], [2.04, 12.24, 11.55], [4.08, 12.21, 13.58], [2.04, 14.28, 13.59], [4.08, 14.28, 15.56], [2.04, 12.19, 15.63], [-0.0, 12.35, 17.9], [2.04, 14.28, 17.2], [4.08, 0.69, 33.03], [0.0, 14.29, 32.62], [2.04, 12.97, 32.03], [2.04, 15.61, 32.02], [0.0, 12.88, 30.53], [0.0, 15.69, 30.52], [2.04, 0.69, 29.88], [2.04, 14.29, 29.56], [-0.0, 0.69, 28.1], [-0.0, 14.29, 27.84], [2.04, 12.96, 27.14], [2.04, 15.62, 27.14], [0.0, 12.9, 25.64], [-0.0, 15.68, 25.64], [2.04, 0.7, 24.99], [2.04, 14.29, 24.66], [0.0, 0.69, 23.2], [4.08, 14.29, 22.89], [2.04, 12.97, 22.21], [2.04, 15.61, 22.21], [-0.0, 12.86, 20.75], [4.08, 15.71, 20.75], [2.04, 0.64, 19.85], [2.04, 14.28, 19.8], [4.08, 11.57, 33.03], [0.0, 8.85, 32.62], [2.04, 7.53, 32.03], [2.04, 10.17, 32.02], [0.0, 7.44, 30.53], [0.0, 10.25, 30.52], [2.04, 11.57, 29.88], [2.04, 8.85, 29.56], [-0.0, 11.57, 28.1], [-0.0, 8.85, 27.84], [2.04, 7.52, 27.14], [2.04, 10.18, 27.14], [0.0, 7.46, 25.64], [-0.0, 10.24, 25.64], [2.04, 11.56, 24.99], [2.04, 8.86, 24.6], [0.0, 11.56, 23.2], [0.0, 8.89, 22.72], [2.04, 7.46, 22.23], [2.04, 10.27, 22.13], [0.0, 7.36, 20.69], [-0.0, 10.36, 20.5], [2.04, 11.61, 19.85], [2.04, 8.81, 19.94], [4.08, 6.13, 33.03], [0.0, 3.41, 32.62], [2.04, 2.09, 32.03], [2.04, 4.73, 32.02], [0.0, 2.0, 30.53], [0.0, 4.81, 30.52], [2.04, 6.13, 29.88], [2.04, 3.41, 29.56], [-0.0, 6.13, 28.1], [-0.0, 3.41, 27.84], [2.04, 2.08, 27.14], [2.04, 4.74, 27.14], [0.0, 2.02, 25.64], [-0.0, 4.8, 25.64], [2.04, 6.13, 24.96], [2.04, 3.4, 24.59], [0.0, 6.13, 23.21], [0.0, 3.37, 22.72], [2.04, 1.99, 22.13], [2.04, 4.8, 22.22], [-0.0, 1.89, 20.5], [0.0, 4.9, 20.69], [2.04, 6.13, 19.8], [2.04, 3.44, 19.94]], "largest_force_eV_per_A": 0.021}, "run_times": ["structure search with the learned potential PET-MAD and D3 (120 atoms): 207 s on 16 vCPUs (AMD EPYC).", "r²SCAN+rVV10 relaxation of a slab in our DFT code, 5 runs (48 to 120 atoms): 34 to 403 s each on 16 vCPUs (AMD EPYC, Intel Xeon).", "r²SCAN+rVV10 single point of a slab in our DFT code, 5 runs (48 to 120 atoms): 19 to 229 s each on 16 vCPUs (AMD EPYC, Intel Xeon)."]}